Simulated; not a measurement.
{"case": "B in place of Si at the interface of TiN(001) on Si(001)", "method": "The results below are calculated by density functional theory, and not measured. Each follows the name of its functional. The learned potential PET-MAD relaxed 181 starting structures. From its lowest and displacements of the best, r²SCAN in our DFT code (PAW, 500 eV, Gaussian smearing of 0.1 eV) relaxed 27 to 0.02 eV/Å on a shifted 3×3 k-mesh, and gave the listed sites' values on 5×5. The slab has a dipole correction. Its two ends are held, at the distance that PET-MAD's relaxation or else the clean cell gave, unless r²SCAN's stress across it was over 0.3 GPa and so reset that. HSE06, also in our DFT code, ran on the whole cell at r²SCAN's structures. Its value is its difference from r²SCAN on 2×2, added to r²SCAN's. Taking that on 2×2 with another shift instead moves the energies and shifts that are given by up to 0.03 eV. For 4 of HSE06's sites our DFT code warned that a state with a gap or unpaired electrons might lie lower, which wasn't pursued. Band edges are the bulk crystal's in the same functional, placed in the cell by the potential at its atoms. For the lower density, only each region's lowest site, and any undistorted rival of a distorted one, were relaxed again by r²SCAN in a wider cell, with spin where they had it and values on 3×3. The meshes leave a change of under about 0.03 eV between the densities unresolved. A site has spin only where a moment is given. Nothing has spin–orbit coupling.", "check_against_measurements": "This method failed its check against measurements: r²SCAN missed 14 segregation and partition energies at silicides and germanides by 0.46 eV (root mean square), against 0.28 eV for guessing zero, though nearly all of those rest on one study each and about half weren't at equilibrium. Its shifts at the lowest site missed 22 measured changes in the effective barrier, mostly at unknown densities of dopant, by 0.26 eV, against 0.29 eV for guessing no change, and had the right sign for only 11 of the 15 that were 0.1 eV or more. No measurement tested the segregation energy from the semiconductor's interior, which site is lowest, the barriers themselves, or any value in HSE06 or at the lower density.", "numerical_checks": "In 24 cases at contacts, r²SCAN single points in VASP came within 0.08 eV of our DFT code's for one segregation energy each and any shift, and a finer k-mesh moved those by up to 0.04 eV. A longer search found no lower site for that energy but for a form of Se in Si that only a dense sheet can take. A slab thinner by a fifth moved four dopants' energies at one contact by up to 0.07 eV from the semiconductor's interior and 0.13 eV from the metal's.", "limits": "This is one ordered interface at 0 K, with one dopant atom in each cell. It has no steps, dislocations, vacancies, clusters or second phases, which can dominate a real sample, and nothing tests whether so much of the dopant would dissolve.", "interface": "Calculated figures here are r²SCAN's, unless another method is named. TiN (rock salt, space group Fm-3m, with a = 4.23 Å before straining) is laid with its (001) face on Si(001), and its [1 0 0] direction along the semiconductor's [3 1 0]. The semiconductor has r²SCAN's own lattice, and the contact is strained to fit it, by +1.7% both along that direction and across it. That leaves it under a mean tension of 7.1 GPa, which a relaxed film lacks. That stress lowers a dopant's energy inside the contact by about 0.22 eV for each 5 Å³ that it adds, and does the opposite for one that shrinks the crystal. This orientation was picked because it fits a small cell, and needn't be the one in which a real film grows. The Si ends in a plane of 5 Si, with 2 bonds between those atoms. The next plane has 8 Ti and 8 N, and the one over it 8 Ti and 8 N. The bonds from the semiconductor to the contact, up to 1.2 times the sum of the covalent radii, are 6 Si–Ti of 2.56 to 2.91 Å and 2 Si–N of 1.84 to 1.86 Å. The slab has 30 Å of the semiconductor under 15 Å of the contact. The contact's far face is held on the strained crystal's sites, and is bare. Hydrogen closes every bond of the semiconductor's far face. The learned potential PET-MAD searched over where the contact begins and how the two lie, and r²SCAN relaxed 2 of its lowest structures. The lowest of those was taken. Short anneals with that potential then found no lower arrangement of the same atoms, and in r²SCAN another is only 0.18 eV higher. The search may have missed a lower structure, and kept only abrupt ones, so any mixing or further reaction of the two crystals is left out. The structure wasn't compared with a measured one.", "definitions": "The segregation energy is that of the cell with B on the lowest site found at the interface, less that with it on the lowest found in one side's interior, both in place of Si. It is negative where the dopant prefers the interface, which reaches from about 4.0 Å under the boundary to 4.3 Å over it. The boundary is the height at which Si, below, meets TiN. The energies in sites count from that lowest site at the interface. Every cell is neutral and has one dopant, so in an interior too the dopants form a sheet. Its carriers can pass to the other side, 1 to 2 nm away, so that reference isn't a bulk crystal's at a set Fermi level. The shift is the doped cell's barrier for electrons less the clean cell's, from the electrostatic potential at the deep atoms of each side, so that it includes any band bending in the first 1 to 2 nm. The barrier for holes changes by as much the other way. A barrier lies between the Fermi level and a band edge of bulk Si, and is negative where the Fermi level is in that band. B was also tried as an interstitial, with DFT only where the potential put that near the lowest. Sites that replace different atoms are compared at the chemical potentials that the crystals Si and TiN set. It wasn't tried in place of Ti or N, where it may lie lower.", "warnings": ["HSE06 had a coarse k-mesh here, on which other contacts' shifts were up to about 0.1 eV off.", "Some of these results are doubtful; see the notes after them."], "dopant_density_in_1e14_per_cm2": 1.35, "segregation_energy_eV": {"from the interior of Si": {"r2SCAN": -0.58, "HSE06": -0.71}}, "electron_barrier_shift_eV": {"r2SCAN": 0.18, "HSE06": 0.25}, "lowest_site_at_the_interface": {"relaxed_in": "r2SCAN", "place": "the second atomic layer of Si", "sort": "in place of Si", "height_over_the_boundary_A": -2.5, "neighbours": "4 Si at 2.04 to 2.05 Å", "replaces_atom": 124}, "barriers_eV": {"r2SCAN": {"clean": {"for electrons": 0.54, "for holes": 0.24}, "doped": {"for electrons": 0.72, "for holes": 0.06}}, "HSE06": {"clean": {"for electrons": 0.68, "for holes": 0.47}, "doped": {"for electrons": 0.93, "for holes": 0.22}}}, "at_a_lower_density_in_r2SCAN": {"dopant_density_in_1e14_per_cm2": 0.67, "segregation_energy_eV": {"from the interior of Si": -0.54}, "electron_barrier_shift_eV": 0.11, "neighbours_at_the_interface": "4 Si at 2.04 to 2.06 Å"}, "sites": [{"relaxed_in": "r2SCAN", "place": "the interior of Si", "sort": "in place of Si", "height_over_the_boundary_A": -16.0, "neighbours": "4 Si at 2.08 Å", "replaces_atom": 54, "counts_as_the_interface": false, "energy_eV": {"r2SCAN": 0.58, "HSE06": 0.71}, "raises_the_upper_ends_levels_against_the_lowers_by_eV": {"r2SCAN": -0.29}}, {"relaxed_in": "r2SCAN", "place": "the seventh atomic layer of Si", "sort": "in place of Si", "height_over_the_boundary_A": -9.2, "neighbours": "4 Si at 2.08 Å", "replaces_atom": 89, "counts_as_the_interface": false, "energy_eV": {"r2SCAN": 0.5}, "raises_the_upper_ends_levels_against_the_lowers_by_eV": {"r2SCAN": -0.23}}, {"relaxed_in": "r2SCAN", "place": "the third atomic layer of Si", "sort": "in place of Si", "height_over_the_boundary_A": -3.8, "neighbours": "4 Si at 2.04 to 2.09 Å", "replaces_atom": 118, "counts_as_the_interface": true, "energy_eV": {"r2SCAN": 0.19, "HSE06": 0.19}, "electron_barrier_shift_eV": {"r2SCAN": 0.26, "HSE06": 0.4}}, {"relaxed_in": "r2SCAN", "place": "the second atomic layer of Si", "sort": "in place of Si", "height_over_the_boundary_A": -2.5, "neighbours": "4 Si at 2.04 to 2.05 Å", "replaces_atom": 124, "counts_as_the_interface": true, "energy_eV": {"r2SCAN": 0.0, "HSE06": 0.0}, "electron_barrier_shift_eV": {"r2SCAN": 0.18, "HSE06": 0.25}}, {"relaxed_in": "r2SCAN", "place": "the first atomic layer of Si", "sort": "in place of Si", "height_over_the_boundary_A": -1.4, "neighbours": "3 Si at 2.01 to 2.03 Å and 1 Ti at 2.29 Å", "replaces_atom": 125, "counts_as_the_interface": true, "energy_eV": {"r2SCAN": 0.15, "HSE06": 0.11}, "electron_barrier_shift_eV": {"r2SCAN": 0.02, "HSE06": 0.04}}, {"relaxed_in": "r2SCAN", "place": "the first atomic layer of Si", "sort": "in place of Si", "height_over_the_boundary_A": -0.6, "neighbours": "1 N at 1.48 Å, 2 Si at 2.09 to 2.29 Å and 1 Ti at 2.62 Å", "replaces_atom": 110, "moved_off_that_site_A": 0.5, "counts_as_the_interface": true, "energy_eV": {"r2SCAN": 0.23}, "electron_barrier_shift_eV": {"r2SCAN": 0.04}}], "change_in_an_electrons_potential_energy": {"about": "In r²SCAN, with the dopant on that lowest site: the median over the other atoms in slices of 4 Å, against the deep atoms of Si.", "height_over_the_boundary_A": [-30, -26, -21, -18, -15, -11, -6, -2, 2, 6, 11, 15], "eV": [0.0, 0.0, 0.0, 0.0, 0.0, 0.0, 0.02, -0.1, -0.18, -0.18, -0.17, -0.18]}, "structures": {"about": "Cartesian positions in Å, both relaxed in r²SCAN. The doped one has the lowest site at the interface, and began from PET-MAD's relaxed structure. Atoms count from 1.", "cell": [[3.8496, 7.6993, 0.0], [-7.6993, 3.8496, 0.0], [0.0, 0.0, 61.0836]], "boundary_z": 38.74, "held_atoms": [1, 2, 9, 10, 17, 18, 25, 26, 33, 34, 41, 42, 43, 44, 45, 46, 47, 48, 49, 50, 180, 181, 182, 183, 190, 191, 192, 193, 200, 201, 202, 203, 210, 211, 212, 213, 220, 221, 222, 223, 230, 231, 232, 233, 240, 241, 242, 243, 250, 251, 252, 253], "clean": ["Si 1.914 4.133 7.873", "Si -3.861 3.785 9.159", "Si -3.861 5.714 10.517", "Si -1.936 1.902 11.876", "Si -1.936 3.827 13.236", "Si -3.861 11.524 14.596", "Si -0.011 1.899 15.957", "Si -1.936 9.599 17.317", "Si 1.914 7.982 7.873", "Si -3.861 7.634 9.159", "Si -3.861 9.564 10.517", "Si -1.936 5.752 11.876", "Si -1.936 7.677 13.236", "Si -0.011 3.824 14.596", "Si -0.011 5.749 15.957", "Si -5.786 5.750 17.317", "Si -1.936 4.133 7.873", "Si -3.861 11.484 9.159", "Si -0.011 1.864 10.517", "Si -1.936 9.601 11.876", "Si -5.786 3.827 13.236", "Si -0.011 7.674 14.596", "Si -0.011 9.599 15.957", "Si 1.914 5.750 17.317", "Si -1.936 7.982 7.873", "Si -0.011 3.785 9.159", "Si -0.011 5.714 10.518", "Si -5.786 5.752 11.876", "Si 1.914 3.827 13.236", "Si -3.861 3.824 14.596", "Si -3.861 5.749 15.957", "Si -1.936 1.900 17.317", "Si -5.786 4.133 7.873", "Si -0.011 7.634 9.159", "Si -0.011 9.563 10.517", "Si 1.914 5.752 11.876", "Si 1.914 7.677 13.236", "Si -3.861 7.674 14.596", "Si -3.861 9.599 15.957", "Si -1.936 5.750 17.317", "H 1.915 5.606 7.671", "H -5.786 7.416 6.500", "H -1.936 1.756 7.670", "H 1.914 7.415 6.500", "H -1.935 3.566 6.500", "H -1.937 5.606 7.671", "H -1.935 9.455 7.669", "H -1.936 7.415 6.500", "H -5.785 5.606 7.670", "H -5.785 3.566 6.500", "Si -5.786 3.825 18.677", "Si -0.011 7.674 20.039", "Si -0.011 9.599 21.399", "Si 1.915 5.751 22.760", "Si 1.915 7.676 24.121", "Si -3.861 7.675 25.482", "Si -3.862 9.599 26.844", "Si -1.931 5.741 28.196", "Si -1.934 7.659 29.558", "Si -0.016 3.816 30.934", "Si 1.914 3.825 18.678", "Si -3.861 3.825 20.038", "Si -3.861 5.749 21.398", "Si -1.936 1.901 22.760", "Si -1.936 3.825 24.122", "Si -3.859 11.525 25.483", "Si -0.005 1.902 26.842", "Si -1.939 9.595 28.207", "Si -5.783 3.824 29.566", "Si -0.009 7.675 30.918", "Si 1.913 7.675 18.677", "Si -3.861 7.674 20.038", "Si -3.861 9.600 21.397", "Si -1.937 5.749 22.760", "Si -1.938 7.676 24.118", "Si -0.008 3.824 25.478", "Si -0.011 5.751 26.834", "Si -5.781 5.755 28.209", "Si 1.908 3.840 29.565", "Si -3.853 3.817 30.923", "Si -1.936 3.825 18.677", "Si 3.838 7.675 20.037", "Si -0.012 1.901 21.398", "Si -1.937 9.600 22.758", "Si -5.787 3.825 24.118", "Si -0.014 7.677 25.477", "Si -0.017 9.600 26.839", "Si 1.908 5.758 28.200", "Si 1.912 7.689 29.554", "Si -3.861 7.680 30.913", "Si -1.936 7.675 18.678", "Si -0.011 3.826 20.038", "Si -0.011 5.750 21.400", "Si -5.786 5.750 22.758", "Si -5.783 7.674 24.118", "Si -3.864 3.826 25.480", "Si -3.860 5.749 26.842", "Si -1.937 1.904 28.191", "Si -1.932 3.818 29.560", "Si 3.833 7.691 30.916", "Si -0.006 5.750 32.273", "Si -5.789 5.695 33.697", "Si -5.741 7.621 35.017", "Si -3.733 3.901 36.482", "Si -2.963 5.871 37.786", "Si -0.008 9.591 32.292", "Si 1.953 5.672 33.599", "Si 1.962 7.546 34.968", "Si -3.819 7.685 36.459", "Si -4.519 9.461 37.886", "Si -3.897 5.752 32.265", "Si -1.945 1.863 33.666", "Si -1.974 3.901 34.882", "Si 3.793 7.596 36.510", "Si -0.721 1.951 37.392", "Si -3.832 9.616 32.261", "Si -1.969 5.829 33.581", "Si -1.963 7.769 34.954", "Si -0.063 3.838 36.191", "Si -0.361 5.757 37.490", "Si -0.013 1.894 32.314", "Si -1.927 9.694 33.662", "Si -5.761 3.837 35.187", "Si -0.009 7.681 36.215", "Si -3.103 1.850 37.394", "Ti -3.265 11.116 39.940", "N -3.273 6.156 39.576", "Ti -4.254 9.092 41.889", "N -4.216 4.264 41.935", "Ti -5.172 7.151 44.004", "N -1.339 10.040 44.079", "Ti -2.174 8.205 39.939", "N -2.282 3.321 39.925", "Ti -3.243 6.187 41.915", "N 0.590 9.084 41.991", "Ti -4.233 4.269 44.041", "N -0.373 7.150 44.073", "Ti 0.635 9.079 39.910", "N 0.604 4.201 39.901", "Ti -0.355 7.158 41.972", "N -0.377 2.329 41.990", "Ti -1.345 5.231 44.060", "N 2.508 8.107 44.085", "Ti 1.414 6.198 39.751", "N -6.136 5.215 39.842", "Ti 0.592 4.277 41.978", "N -3.269 11.005 41.937", "Ti -0.367 2.331 44.083", "N -4.231 9.076 44.028", "Ti -5.302 7.080 39.928", "N -1.349 10.057 39.869", "Ti -6.168 5.240 41.971", "N -2.304 8.118 41.919", "Ti -3.266 10.995 44.045", "N -3.260 6.191 44.039", "Ti -4.230 4.161 39.938", "N -0.396 7.240 39.908", "Ti -1.325 10.029 41.971", "N -1.330 5.224 41.949", "Ti -2.305 8.112 44.018", "N -2.299 3.304 44.088", "Ti -1.272 5.145 39.907", "N 2.490 8.087 39.914", "Ti -2.272 3.283 42.001", "N 1.547 6.181 41.914", "Ti 0.589 9.085 44.088", "N 0.589 4.263 44.076", "Ti -0.381 2.341 39.912", "N -4.165 9.104 39.673", "Ti 2.481 8.090 41.983", "N -5.184 7.148 41.913", "Ti 1.546 6.180 44.089", "N -6.149 5.225 44.077", "Ti -6.142 5.226 46.181", "N -2.302 8.113 46.146", "Ti -3.265 11.001 48.260", "N -3.265 6.190 48.271", "Ti -4.226 9.077 50.367", "N -4.226 4.264 50.373", "Ti -5.188 7.151 52.482", "N -1.338 10.038 52.482", "Ti -6.150 5.226 54.584", "N -2.300 8.113 54.584", "Ti -1.346 10.042 46.184", "N -1.339 5.227 46.161", "Ti -2.299 8.114 48.263", "N -2.303 3.304 48.284", "Ti -3.263 6.188 50.359", "N 0.586 9.075 50.373", "Ti -4.225 4.263 52.482", "N -0.376 7.151 52.482", "Ti -1.338 10.038 54.584", "N -1.338 5.226 54.584", "Ti -2.306 3.307 46.174", "N 1.550 6.188 46.165", "Ti 0.587 9.073 48.261", "N 0.589 4.264 48.280", "Ti -0.374 7.151 50.381", "N -0.375 2.339 50.373", "Ti -1.338 5.226 52.482", "N 2.512 8.113 52.482", "Ti -2.300 3.301 54.584", "N 1.549 6.188 54.584", "Ti 2.517 8.108 46.173", "N -5.186 7.152 46.142", "Ti 1.548 6.187 48.251", "N -6.147 5.226 48.279", "Ti 0.587 4.264 50.379", "N -3.262 11.000 50.373", "Ti -0.376 2.339 52.482", "N -4.225 9.076 52.482", "Ti 2.512 8.113 54.584", "N -5.188 7.151 54.584", "Ti -4.223 9.068 46.177", "N -4.225 4.265 46.152", "Ti -5.189 7.150 48.266", "N -1.340 10.038 48.279", "Ti -6.152 5.225 50.368", "N -2.301 8.113 50.373", "Ti -3.263 11.000 52.482", "N -3.263 6.188 52.482", "Ti -4.225 9.076 54.584", "N -4.225 4.264 54.584", "Ti -3.266 6.192 46.184", "N 0.586 9.075 46.175", "Ti -4.225 4.263 48.262", "N -0.379 7.150 48.282", "Ti -1.337 10.037 50.367", "N -1.339 5.226 50.372", "Ti -2.300 8.113 52.482", "N -2.300 3.301 52.482", "Ti -3.263 6.188 54.584", "N 0.587 9.076 54.584", "Ti -0.383 7.153 46.168", "N -0.375 2.338 46.175", "Ti -1.338 5.227 48.262", "N 2.513 8.112 48.284", "Ti -2.300 3.300 50.382", "N 1.549 6.188 50.369", "Ti 0.587 9.076 52.482", "N 0.587 4.263 52.482", "Ti -0.376 7.151 54.584", "N -0.376 2.339 54.584", "Ti 0.592 4.261 46.172", "N -3.265 10.998 46.151", "Ti -0.376 2.342 48.261", "N -4.224 9.073 48.274", "Ti 2.510 8.113 50.382", "N -5.187 7.150 50.374", "Ti 1.549 6.188 52.482", "N -6.150 5.226 52.482", "Ti 0.587 4.264 54.584", "N -3.263 11.000 54.584"], "doped": ["Si 1.914 4.133 8.022", "Si -3.861 3.785 9.308", "Si -3.863 5.713 10.668", "Si -1.939 1.897 12.029", "Si -1.941 3.821 13.390", "Si -3.867 11.514 14.752", "Si -0.019 1.889 16.114", "Si -1.945 9.586 17.476", "Si 1.914 7.982 8.022", "Si -3.861 7.634 9.307", "Si -3.863 9.562 10.668", "Si -1.939 5.747 12.029", "Si -1.941 7.671 13.390", "Si -0.017 3.815 14.752", "Si -0.019 5.739 16.114", "Si -5.795 5.736 17.476", "Si -1.936 4.133 8.022", "Si -3.861 11.484 9.307", "Si -0.014 1.863 10.668", "Si -1.939 9.596 12.028", "Si -5.791 3.821 13.390", "Si -0.017 7.665 14.752", "Si -0.019 9.589 16.114", "Si 1.905 5.736 17.476", "Si -1.936 7.982 8.022", "Si -0.011 3.785 9.308", "Si -0.014 5.713 10.668", "Si -5.789 5.747 12.029", "Si 1.908 3.821 13.390", "Si -3.867 3.815 14.752", "Si -3.869 5.739 16.114", "Si -1.945 1.887 17.476", "Si -5.786 4.133 8.022", "Si -0.011 7.634 9.307", "Si -0.014 9.562 10.668", "Si 1.911 5.747 12.029", "Si 1.908 7.671 13.390", "Si -3.867 7.665 14.752", "Si -3.869 9.589 16.114", "Si -1.945 5.736 17.476", "H 1.915 5.606 7.820", "H -5.786 7.416 6.649", "H -1.936 1.756 7.818", "H 1.914 7.415 6.649", "H -1.935 3.566 6.649", "H -1.937 5.606 7.820", "H -1.935 9.455 7.818", "H -1.936 7.415 6.649", "H -5.785 5.606 7.819", "H -5.785 3.566 6.649", "Si -5.797 3.810 18.838", "Si -0.023 7.657 20.200", "Si -0.025 9.580 21.562", "Si 1.900 5.729 22.924", "Si 1.899 7.653 24.287", "Si -3.878 7.649 25.650", "Si -3.881 9.572 27.016", "Si -1.953 5.718 28.366", "Si -1.960 7.634 29.737", "Si -0.048 3.771 31.096", "Si 1.903 3.810 18.838", "Si -3.872 3.807 20.200", "Si -3.875 5.730 21.562", "Si -1.950 1.879 22.924", "Si -1.953 3.801 24.287", "Si -3.876 11.497 25.650", "Si -0.025 1.874 27.009", "Si -1.957 9.568 28.380", "Si -5.804 3.796 29.743", "Si -0.030 7.641 31.092", "Si 1.903 7.660 18.838", "Si -3.873 7.657 20.200", "Si -3.875 9.581 21.561", "Si -1.952 5.727 22.924", "Si -1.955 7.652 24.284", "Si -0.026 3.800 25.646", "Si -0.031 5.727 27.003", "Si -5.802 5.723 28.378", "Si 1.883 3.804 29.737", "Si -3.867 3.797 31.089", "Si -1.947 3.811 18.838", "Si 3.827 7.658 20.199", "Si -0.024 1.882 21.562", "Si -1.951 9.578 22.922", "Si -5.802 3.801 24.286", "Si -0.031 7.651 25.643", "Si -0.035 9.570 27.010", "Si 1.887 5.725 28.371", "Si 1.895 7.649 29.733", "Si -3.892 7.657 31.095", "Si -1.947 7.660 18.838", "Si -0.022 3.808 20.200", "Si -0.025 5.731 21.563", "Si -5.800 5.728 22.924", "Si -5.801 7.653 24.285", "Si -3.880 3.798 25.649", "Si -3.881 5.722 27.011", "Si -1.955 1.866 28.362", "Si -1.956 3.787 29.719", "Si 3.816 7.639 31.104", "Si -0.035 5.701 32.434", "Si -5.816 5.657 33.830", "Si -5.755 7.568 35.159", "Si -3.809 3.780 36.613", "Si -3.000 5.818 37.876", "Si -0.031 9.572 32.450", "Si 1.895 5.659 33.794", "Si 1.710 7.523 35.203", "Si -3.767 7.637 36.531", "Si -4.507 9.422 37.927", "Si -3.901 5.728 32.441", "Si -1.989 1.811 33.847", "Si -2.009 3.868 35.040", "Si 3.709 7.560 36.588", "Si -0.906 1.891 37.448", "Si -3.861 9.572 32.477", "Si -1.972 5.818 33.770", "Si -1.743 7.711 35.205", "Si -0.079 3.828 36.363", "Si -0.229 5.921 37.435", "Si -0.057 1.851 32.484", "Si -1.926 9.611 33.851", "Si -5.818 3.800 35.303", "B -0.026 7.600 36.298", "Si -3.277 1.588 37.304", "Ti -3.265 11.130 39.927", "N -3.274 6.171 39.659", "Ti -4.251 9.097 41.883", "N -4.214 4.270 41.931", "Ti -5.171 7.155 44.006", "N -1.337 10.045 44.074", "Ti -2.155 8.216 39.932", "N -2.288 3.324 39.912", "Ti -3.243 6.191 41.899", "N 0.591 9.090 41.977", "Ti -4.231 4.271 44.040", "N -0.373 7.156 44.068", "Ti 0.670 9.083 39.883", "N 0.602 4.216 39.891", "Ti -0.352 7.151 41.959", "N -0.378 2.335 41.981", "Ti -1.345 5.236 44.063", "N 2.511 8.113 44.082", "Ti 1.441 6.211 39.800", "N -6.139 5.228 39.836", "Ti 0.587 4.276 41.980", "N -3.263 11.010 41.933", "Ti -0.370 2.337 44.083", "N -4.225 9.080 44.028", "Ti -5.307 7.086 39.928", "N -1.349 10.065 39.860", "Ti -6.155 5.242 41.969", "N -2.298 8.125 41.915", "Ti -3.265 11.001 44.043", "N -3.259 6.195 44.033", "Ti -4.221 4.153 39.917", "N -0.389 7.242 39.902", "Ti -1.317 10.036 41.960", "N -1.328 5.234 41.936", "Ti -2.302 8.118 44.018", "N -2.298 3.309 44.081", "Ti -1.257 5.173 39.868", "N 2.498 8.078 39.928", "Ti -2.277 3.304 41.990", "N 1.549 6.185 41.928", "Ti 0.587 9.084 44.086", "N 0.589 4.268 44.071", "Ti -0.380 2.366 39.917", "N -4.173 9.109 39.715", "Ti 2.493 8.110 41.984", "N -5.182 7.154 41.912", "Ti 1.549 6.184 44.086", "N -6.147 5.229 44.074", "Ti -6.139 5.228 46.177", "N -2.300 8.116 46.144", "Ti -3.263 11.004 48.259", "N -3.264 6.193 48.270", "Ti -4.225 9.079 50.365", "N -4.225 4.265 50.372", "Ti -5.188 7.151 52.482", "N -1.338 10.038 52.482", "Ti -6.150 5.226 54.584", "N -2.300 8.113 54.584", "Ti -1.344 10.044 46.180", "N -1.339 5.230 46.158", "Ti -2.300 8.115 48.260", "N -2.301 3.305 48.282", "Ti -3.262 6.189 50.363", "N 0.587 9.076 50.371", "Ti -4.225 4.263 52.482", "N -0.376 7.151 52.482", "Ti -1.338 10.038 54.584", "N -1.338 5.226 54.584", "Ti -2.307 3.310 46.170", "N 1.551 6.193 46.162", "Ti 0.588 9.076 48.257", "N 0.591 4.266 48.279", "Ti -0.374 7.152 50.379", "N -0.374 2.340 50.371", "Ti -1.338 5.226 52.482", "N 2.512 8.113 52.482", "Ti -2.300 3.301 54.584", "N 1.549 6.188 54.584", "Ti 2.519 8.112 46.168", "N -5.185 7.155 46.143", "Ti 1.549 6.188 48.248", "N -6.147 5.229 48.277", "Ti 0.587 4.266 50.381", "N -3.262 11.002 50.372", "Ti -0.376 2.339 52.482", "N -4.225 9.076 52.482", "Ti 2.512 8.113 54.584", "N -5.188 7.151 54.584", "Ti -4.220 9.073 46.178", "N -4.224 4.268 46.149", "Ti -5.190 7.152 48.264", "N -1.340 10.040 48.278", "Ti -6.151 5.226 50.366", "N -2.301 8.114 50.371", "Ti -3.263 11.000 52.482", "N -3.263 6.188 52.482", "Ti -4.225 9.076 54.584", "N -4.225 4.264 54.584", "Ti -3.264 6.194 46.177", "N 0.587 9.078 46.171", "Ti -4.224 4.267 48.259", "N -0.378 7.152 48.280", "Ti -1.337 10.039 50.366", "N -1.338 5.227 50.370", "Ti -2.300 8.113 52.482", "N -2.300 3.301 52.482", "Ti -3.263 6.188 54.584", "N 0.587 9.076 54.584", "Ti -0.382 7.159 46.167", "N -0.374 2.342 46.171", "Ti -1.335 5.228 48.256", "N 2.514 8.114 48.283", "Ti -2.300 3.301 50.381", "N 1.550 6.189 50.368", "Ti 0.587 9.076 52.482", "N 0.587 4.263 52.482", "Ti -0.376 7.151 54.584", "N -0.376 2.339 54.584", "Ti 0.592 4.264 46.164", "N -3.263 11.001 46.150", "Ti -0.374 2.344 48.257", "N -4.223 9.075 48.273", "Ti 2.510 8.114 50.383", "N -5.187 7.151 50.373", "Ti 1.549 6.188 52.482", "N -6.150 5.226 52.482", "Ti 0.587 4.264 54.584", "N -3.263 11.000 54.584"]}, "notes_on_the_results": {"warnings": ["On some of the other sites r²SCAN's Fermi level reaches a band edge, which limits their shifts."]}, "run_times": ["r²SCAN relaxation in our DFT code, 28 runs (253 to 254 atoms): 573 to 1,377 s each on 16 vCPUs (AMD EPYC).", "search of the dopant's sites with the learned potential PET-MAD (253 atoms): 976 s on 16 vCPUs (AMD EPYC).", "r²SCAN single point in our DFT code, 11 runs (2 to 253 atoms): 3 to 216 s each on 16 vCPUs (AMD EPYC).", "r²SCAN single point in our DFT code, 14 runs (253 to 506 atoms): 369 to 1,136 s each on 32 vCPUs (AMD EPYC).", "HSE06 single point in our DFT code, 9 runs (253 atoms): 324 to 485 s each on 32 vCPUs (AMD EPYC).", "run in our DFT code that needed a larger machine (253 atoms): 426 s on 32 vCPUs (AMD EPYC).", "HSE06 single point in our DFT code (253 atoms): 301 s on 60 vCPUs (AMD EPYC).", "r²SCAN relaxation in our DFT code, 3 runs (506 atoms): 919 to 1,301 s each on 32 vCPUs (AMD EPYC).", "r²SCAN band edges of a bulk crystal in our DFT code, 2 runs (2 atoms): 5 s each on 16 vCPUs (AMD EPYC).", "HSE06 band edges of a bulk crystal in our DFT code (2 atoms): 7 s on 16 vCPUs (AMD EPYC)."]}